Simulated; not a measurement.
{"formula": "La6GeSe5", "space_group": "C2/m", "property": "orbital make-up of the electronic states", "method": {"name": "r²SCAN+rVV10, with Löwdin's projections of the states", "program": "our DFT code", "known_error": "In our tests on 61 crystals, our DFT code and VASP agreed within 0.05 eV on a centre and 1 point on a share nine times in ten, but another choice of orbitals often changes a share by 10 to 60% of itself, and typically moves a centre by 0.1 eV, or by 0.3 for an early metal's d and 0.7 for a metal's p."}, "notes": ["Our DFT code projects the states on free atoms' orbitals, made orthogonal by Löwdin's method, and our own script averages over energy, so counts and shares are approximate.", "A shell's centre is the mean energy of the middle 80% of its filled states, over all its element's atoms, and its marks are the means around their 10% and 90% points. Its count includes its share of the bonds, so a formally empty shell has one too.", "Energies are from the Fermi level, and states are counted down to −12 eV, or −17 for La 5d, Ge 4s, Ge 4p and Se 4p. A shell may have gaps between its marks, so its centre is a mean and needn't be a level. Weight in a distant band can pull a mark far out, and the centre too.", "Densities of states are of both spins, and are converged to about 5%, except beside narrow peaks and in dips. Those at the Fermi level are averaged over about 0.1 eV, so beside a steep edge they take in its tail.", "The rest of the states lies in shells that aren't named, such as most elements' outer s, or in no orbital, as between the atoms. Most metals' empty p shells aren't projected on, so their neighbours' counts and shares take in part of that weight.", "The d shell of La is wide enough to take in part of the neighbours' states, so its weight in the filled states and at the Fermi level can be too high.", "The f shell of La is empty in the free atom, so its count is mixed in from other states, and its weight in the filled states and at the Fermi level depends much on the projection.", "These states are calculated without spin–orbit coupling, which would split Se 4p."], "structure": {"cell": {"a": 7.487, "b": 12.969, "c": 7.502, "beta": 109.44}, "sites": [["La", "4i", 0.2457, 0, 0.7541], ["La", "8j", 0.2457, 0.1637, 0.2459], ["Ge", "2a", 0, 0, 0], ["Se", "2d", 0, 0.5, 0.5], ["Se", "4g", 0, 0.3332, 0], ["Se", "4h", 0, 0.1677, 0.5]], "relaxed_in": "r²SCAN+rVV10", "starting_structure": "a calculated one from the Alexandria database"}, "values": {"filled_shells": {"La 5d": {"electrons_per_atom": 2.1, "centre_eV": null, "lower_mark_eV": null, "upper_mark_eV": -0.4}, "La 4f": {"electrons_per_atom": 0.2, "centre_eV": -2.27, "lower_mark_eV": -4.6, "upper_mark_eV": -0.2}, "Ge 4s": {"electrons_per_atom": 1.3, "centre_eV": -7.92, "lower_mark_eV": -8.0, "upper_mark_eV": -7.3}, "Ge 4p": {"electrons_per_atom": 3.0, "centre_eV": -1.68, "lower_mark_eV": -2.2, "upper_mark_eV": -1.4}, "Se 4p": {"electrons_per_atom": 4.5, "centre_eV": -4.32, "lower_mark_eV": -5.1, "upper_mark_eV": -3.7}}, "states_at_the_fermi_level_per_eV_per_atom": 0.44, "mean_states_per_eV_per_atom_in_ranges_from_the_fermi_level": {"−1.5 to 0 eV": 0.23, "−0.3 to 0 eV": 0.42, "0 to 0.3 eV": 0.53, "0 to 1.5 eV": 1.0}, "shares_at_the_fermi_level_percent": {"La 5d": 72, "La 4f": 15, "Se 4p": 5, "Ge 4p": 2, "the rest": 5}, "states_at_the_fermi_level_per_eV_per_atom_of_its_element": {"La 5d": 0.64, "La 4f": 0.14, "Ge 4s": 0.001, "Ge 4p": 0.13, "Se 4p": 0.055}}, "ground_state": {"method": "r²SCAN+rVV10", "program": "our DFT code", "energy_above_hull_meV_per_atom": 0, "magnetic_order": "none"}, "notes_on_the_results": {"notes": ["Part of La 5d lies far down, among the s bands, which pull its lower mark down to −8.7 eV, and can pull its centre too, which comes out at −3.10 eV, so neither is given as a value.", "Within 1.5 eV of the Fermi level the density of states, per eV and atom and averaged over about 0.1 eV, is highest (4.02) at the upper end of that range. Within 1.5 eV of the Fermi level it is lowest (0.062) at −1.35 eV."]}, "run_times": {"this_property": ["Our DFT code, r²SCAN+rVV10 single point with density of states (12 atoms, 180 k-points, 1,210-point k-mesh for the density of states): 73 s on 16 vCPUs (AMD EPYC)."]}}